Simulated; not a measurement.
{"title": "Infrared bands before and after a step. First ligand exchange, on Si(100)-(2×1), with one OH and one H on each dimer, and every OH on the same side of the row: MoO₂Cl₂ binds at O–H and loses Cl as HCl", "sort": "first ligand exchange", "process": "Steps of this sort occur in a precursor's half-cycle of atomic layer deposition. These molecules and this surface are one of many combinations that were calculated for comparison, and need not be a working process.", "equation": "O–H* + MoO₂Cl₂ → O–MoO₂Cl* + HCl", "notation": "A star marks what is bound to the surface.", "surface": "Si(100)-(2×1), with one OH and one H on each dimer, and every OH on the same side of the row", "molecules": ["MoO₂Cl₂, dichlorodioxomolybdenum", "HCl, hydrogen chloride"], "series": [{"series": "on several surfaces: MoO₂Cl₂ binds at X–H and loses Cl as HCl", "what_changes": "the surface", "here": "Si(100)-(2×1), with one OH and one H on each dimer, and every OH on the same side of the row"}, {"series": "on Si(100)-(2×1), with one OH and one H on each dimer, and every OH on the same side of the row: MoO₂Cl₂ loses one Cl after another, the first as it arrives from the gas", "what_changes": "the number of ligands already lost", "here": 0}], "method": {"structures": "The slab was cut from the bulk crystal, with 7 atomic layers and an H-capped back. The lowest 2 layers and their H are held. The best arrangements from annealing with the learned potential PET-MAD-S were at most 0.01 eV lower in DFT. The cell has r²SCAN+rVV10's own lattice constants. A learned potential (or in a few steps a rule) proposed the step's product, and r²SCAN+rVV10 in our DFT code relaxed it and the surface before the step. Lower forms may exist. The periodic cell is 10.87 by 10.87 Å at 90°, with about 10 Å of vacuum along z. For this record each method relaxed all but the 32 held atoms again, in that same cell, by our quasi-Newton optimiser on VASP's forces, to 0.015 eV/Å unless a doubt says otherwise.", "dft": "Plane-wave PAW DFT in VASP 6.6.1, with a cutoff of 520 eV, a 2×2 mesh of k-points shifted from Γ by 0.5 and 0.5 of a step, Gaussian smearing of 0.01 eV, a dipole correction, and no spin unless a note says so. A value is r²SCAN+rVV10's unless it names another method.", "vibrations": "Each method's force constants are from central differences of its forces, at ±0.03 Å, or ±0.015 Å for an H on C, N, O, F or another H. Only the atoms whose positions are listed move: the added and the reacting groups, some other groups whose bond to H the step stretches, shortens or turns, and some of the atoms that hold them. The others are held in place, and atoms that a translation of the slab relates share their constants.", "bands": "A band gathers nearby modes with one assignment, and gives their summed intensity and their mean wavenumber, weighted by the intensities of r²SCAN+rVV10's modes. Another method's modes, and those with every moving H replaced by D, are matched by overlap, and left out where that is poor. Modes under 300 cm⁻¹ aren't given, nor the slab's own, nor most that are dark because like groups move out of phase. A band's coupling is the kinetic energy that the held neighbours would have as free masses, as a share of its own. It's stated from 4%, where the band is less sure, and the band is left out from 8%, or from 30% for a ligand's own motion. Some that are given still lie among the slab's own phonons, and would mix with them.", "assignments": "Our code makes the assignments, by each bond's share of the potential energy and the bends' kinetic energies. Shares are rough for bends, and for bonds in a ring or a bridge, so a name with a share under half is unsure too. “On” lists a group's bonded neighbours, and a dash says nothing of a bond's order. Symmetric and antisymmetric compare a bridge's bonds to like atoms, and otherwise the like bonds of the atom that is named first. A skeletal bend changes the directions of the named atom's bonds to heavy atoms. Its share is scaled down above 1100 cm⁻¹, where such motion is mostly recoil. A force constant is the Cartesian one between the bond's two atoms, along the bond, and not a valence one.", "intensities": "An intensity is the usual double-harmonic one, per mole of cells, for only the named directions of the field. The normal one is from the slope of the whole cell's dipole, so it includes the slab's screening, and is that for a field in the vacuum. That slope is found from the forces in fields of ±0.1 V/Å. The in-plane one sums both directions, from PBEsol's Born charges by perturbation theory, with no dipole correction. These are rough on so few k-points, and what their sum misses zero by is taken off the slab's own heavy atoms. ", "anharmonicity": "“With anharmonicity” is an estimate for stretches of H, which takes each bond as a Morse oscillator whose exponent is from DFT's forces at ±0.06 Å, with one exponent for all of a carbon's H. It's rough for hydrogen-bonded groups."}, "known_errors": ["Against 31 measured bands of groups on semiconductors, r²SCAN+rVV10's wavenumbers (with anharmonicity for stretches of H, and otherwise harmonic) are a median 0.6% off, or 12 cm⁻¹, with 12 too high. 30 are within 6%, and the worst is 7% off. Of 23 differences of 20 cm⁻¹ or more between like bands, 23 have the right sign, and their median error is 30%. That passed our marks, which were a median of 2.5%, nine in ten within 6%, four signs in five, and differences to 50%.", "Intensities weren't checked on surfaces. In 21 measured bands of 8 small gases, r²SCAN+rVV10's are a median 18% off, and lie between 0.7 and 1.6 times the measured ones, which are themselves unsure by 10 to 20%.", "On 10 structures, letting one more shell of atoms move moved the bands above 1200 cm⁻¹ by a median of under 0.1% (at most 0.9%), and moved or split the lower ones by a median 0.7% (at most 7.4%). The former's intensities of over 10 km/mol changed by a median of under 1% (at most 87%).", "On 10 structures, a cutoff of 800 eV with finer grids (or on a metal a finer k-mesh and semicore shells) moved the bands above 1200 cm⁻¹ by a median 0.4% (at most 0.9%), and moved or split the lower ones by a median 0.2% (at most 2.1%). The former's intensities of over 10 km/mol changed by a median 3% (at most 25%).", "Wavenumbers are unscaled, and are for this one structure at rest, with its periodic images moving in phase. Overtones, Fermi resonances, line widths, temperature, other conformers and sites, and coupling to groups that are held are all left out."], "before_the_step": {"moving_atoms": "Si₄H₄O₂", "modes_given": "12 of 30", "bands": [{"assignment": "O–H stretch of OH on Si", "at": "O73 O83", "modes": 2, "harmonic_per_cm": {"r²SCAN+rVV10": 3785, "rev-vdW-DF2": 3650, "PBEsol": 3675}, "with_anharmonicity_per_cm": 3596, "harmonic_with_D_per_cm": 2756, "bond_Å": {"r²SCAN+rVV10": 0.963, "rev-vdW-DF2": 0.974, "PBEsol": 0.974}, "force_constant_eV_per_Å2": 49.2}, {"assignment": "Si–H stretch of SiH on three Si", "at": "Si53 Si54", "modes": 2, "harmonic_per_cm": {"r²SCAN+rVV10": 2150, "rev-vdW-DF2": 2075, "PBEsol": 2091}, "with_anharmonicity_per_cm": 2069, "harmonic_with_D_per_cm": 1546, "bond_Å": {"r²SCAN+rVV10": 1.494, "rev-vdW-DF2": 1.507, "PBEsol": 1.507}, "force_constant_eV_per_Å2": 15.9}, {"assignment": "bend of OH on Si", "at": "O73 O83", "share_percent": 73, "modes": 2, "harmonic_per_cm": {"r²SCAN+rVV10": 908, "rev-vdW-DF2": 888, "PBEsol": 882}, "range_per_cm": [895, 908], "harmonic_with_D_per_cm": 666}, {"assignment": "Si–O stretch of OH on Si", "at": "O73 O83", "modes": 2, "harmonic_per_cm": {"r²SCAN+rVV10": 818, "rev-vdW-DF2": 783, "PBEsol": 797}, "range_per_cm": [804, 818], "harmonic_with_D_per_cm": 827, "bond_Å": {"r²SCAN+rVV10": 1.667, "rev-vdW-DF2": 1.685, "PBEsol": 1.677}, "force_constant_eV_per_Å2": 23.4}, {"assignment": "bend of SiH on three Si", "at": "Si53 Si54", "modes": 4, "harmonic_per_cm": {"r²SCAN+rVV10": 616, "rev-vdW-DF2": 587, "PBEsol": 577}, "range_per_cm": [599, 625], "harmonic_with_D_per_cm": 454, "normal_intensity_km_per_mol": {"r²SCAN+rVV10": 0.6, "rev-vdW-DF2": 0.6, "PBEsol": 0.4}}], "positions_Å": "Si49 3.21 4.93 13.69; Si53 -3.22 -4.93 13.68; Si54 -0.50 -2.22 13.68; Si56 0.50 2.21 13.69; O73 2.69 5.31 15.22; H74 3.23 5.94 15.71; H79 -2.85 -5.30 15.09; H80 -0.14 -2.58 15.09; O83 -0.03 2.59 15.22; H84 0.51 3.22 15.71"}, "after_the_step": {"moving_atoms": "MoSi₄H₃O₄Cl", "modes_given": "14 of 39", "bands": [{"assignment": "O–H stretch of OH on Si", "at": "O73", "modes": 1, "harmonic_per_cm": {"r²SCAN+rVV10": 3782, "rev-vdW-DF2": 3655, "PBEsol": 3667}, "with_anharmonicity_per_cm": 3593, "harmonic_with_D_per_cm": 2754, "bond_Å": {"r²SCAN+rVV10": 0.963, "rev-vdW-DF2": 0.974, "PBEsol": 0.974}, "force_constant_eV_per_Å2": 49.1}, {"assignment": "Si–H stretch of SiH on three Si", "at": "Si53 Si54", "modes": 2, "harmonic_per_cm": {"r²SCAN+rVV10": 2172, "rev-vdW-DF2": 2102, "PBEsol": 2105}, "range_per_cm": [2169, 2174], "with_anharmonicity_per_cm": 2093, "harmonic_with_D_per_cm": 1562, "bond_Å": {"r²SCAN+rVV10": 1.49, "rev-vdW-DF2": 1.502, "PBEsol": 1.504}, "force_constant_eV_per_Å2": 16.3}, {"assignment": "symmetric Mo–O stretch of O on Mo", "at": "O86 O87", "modes": 1, "harmonic_per_cm": {"r²SCAN+rVV10": 1014, "rev-vdW-DF2": 976, "PBEsol": 994}, "harmonic_with_D_per_cm": 1013, "bond_Å": {"r²SCAN+rVV10": 1.686, "rev-vdW-DF2": 1.701, "PBEsol": 1.691}, "force_constant_eV_per_Å2": 48.6}, {"assignment": "antisymmetric Mo–O stretch of O on Mo", "at": "O86 O87", "modes": 1, "harmonic_per_cm": {"r²SCAN+rVV10": 978, "rev-vdW-DF2": 949, "PBEsol": 961}, "harmonic_with_D_per_cm": 977, "bond_Å": {"r²SCAN+rVV10": 1.688, "rev-vdW-DF2": 1.701, "PBEsol": 1.693}, "force_constant_eV_per_Å2": 47.9}, {"assignment": "bend of OH on Si", "at": "O73", "modes": 1, "harmonic_per_cm": {"r²SCAN+rVV10": 891, "rev-vdW-DF2": 866, "PBEsol": 858}, "harmonic_with_D_per_cm": 661}, {"assignment": "Si–O stretch of O on Mo and Si", "at": "O83", "share_percent": 49, "mixed_with": "Mo–O stretch of O on Mo and Si (37%)", "modes": 1, "harmonic_per_cm": {"r²SCAN+rVV10": 870, "rev-vdW-DF2": 841, "PBEsol": 848}, "harmonic_with_D_per_cm": 871, "bond_Å": {"r²SCAN+rVV10": 1.683, "rev-vdW-DF2": 1.705, "PBEsol": 1.692}, "force_constant_eV_per_Å2": 17.4}, {"assignment": "Si–O stretch of OH on Si", "at": "O73", "modes": 1, "harmonic_per_cm": {"r²SCAN+rVV10": 795, "rev-vdW-DF2": 773, "PBEsol": 766}, "harmonic_with_D_per_cm": 796, "bond_Å": {"r²SCAN+rVV10": 1.676, "rev-vdW-DF2": 1.68, "PBEsol": 1.69}, "force_constant_eV_per_Å2": 21.7}, {"assignment": "bend of SiH on three Si", "at": "Si53 Si54", "modes": 4, "harmonic_per_cm": {"r²SCAN+rVV10": 618, "rev-vdW-DF2": 589, "PBEsol": 578}, "range_per_cm": [604, 642], "harmonic_with_D_per_cm": 456, "normal_intensity_km_per_mol": {"r²SCAN+rVV10": 0.3, "rev-vdW-DF2": 0.4, "PBEsol": 0.2}}, {"assignment": "Mo–O stretch of O on Mo and Si", "at": "O83", "share_percent": 48, "mixed_with": "Si–O stretch of O on Mo and Si (37%)", "modes": 1, "harmonic_per_cm": {"r²SCAN+rVV10": 554, "rev-vdW-DF2": 529, "PBEsol": 538}, "harmonic_with_D_per_cm": 554, "normal_intensity_km_per_mol": {"r²SCAN+rVV10": 0.4, "rev-vdW-DF2": 0.0, "PBEsol": 0.4}, "bond_Å": {"r²SCAN+rVV10": 1.862, "rev-vdW-DF2": 1.86, "PBEsol": 1.86}, "force_constant_eV_per_Å2": 21.8}, {"assignment": "Mo–Cl stretch of Cl on Mo", "at": "Cl89", "share_percent": 68, "mixed_with": "skeletal bend at Mo on Cl and three O (25%)", "modes": 1, "harmonic_per_cm": {"r²SCAN+rVV10": 431, "rev-vdW-DF2": 430, "PBEsol": 421}, "harmonic_with_D_per_cm": 431, "bond_Å": {"r²SCAN+rVV10": 2.284, "rev-vdW-DF2": 2.273, "PBEsol": 2.283}, "force_constant_eV_per_Å2": 14.5}], "positions_Å": "Si49 3.20 4.86 13.67; Si53 -3.24 5.95 13.70; Si54 -0.51 8.66 13.70; Si56 0.59 2.20 13.64; O73 2.57 5.04 15.21; H74 3.13 5.37 15.92; H79 -2.92 5.58 15.11; H80 -0.14 8.34 15.11; O83 0.36 2.71 15.23; Mo85 -0.01 4.28 16.17; O86 -1.54 4.00 16.84; O87 -0.23 5.55 15.09; Cl89 1.28 4.77 17.99"}, "difference_spectrum": {"about": "r²SCAN+rVV10's harmonic spectrum of the moving groups alone, after the step less before, for a field along the normal, with Gaussian lines 20 cm⁻¹ wide at half height. These are its largest peaks above 1080 cm⁻¹ that come from the bands given, each as the km/mol of one line of the same height. A band that only shifts makes a loss beside a gain, though one of the two can be too low or too weak to be listed. Gases aren't included. Nor are any groups that were held, whose intensities can change by as much or more, as an adsorbate screens or turns them.", "peaks": [{"per_cm": 3788, "mostly": "O–H stretch of OH on Si"}, {"per_cm": 3768, "mostly": "O–H stretch of OH on Si"}, {"per_cm": 2173, "mostly": "Si–H stretch of SiH on three Si"}, {"per_cm": 2149, "mostly": "Si–H stretch of SiH on three Si"}], "held_groups": "By PBEsol's forces in fields of ±0.1 V/Å, and with each bond as a local mode, the held bonds' stretches' summed normal intensity goes from 34 to 27 km/mol for 2 O–H and from 28 to 16 km/mol for 2 Si–H."}, "run_times": ["r²SCAN+rVV10 relaxation in VASP, after a rough warm-up in PBEsol, 2 runs (84 to 87 atoms): 251 to 1,374 s each on 32 vCPUs (AMD EPYC, Intel Xeon).", "r²SCAN+rVV10 force constants and dipole derivatives by finite differences in VASP, after a rough warm-up in PBEsol, 8 runs (84 to 87 atoms): 1,302 to 5,890 s each on 32 vCPUs (AMD EPYC).", "r²SCAN+rVV10 forces in two fields along the normal in VASP, after a rough warm-up in PBEsol, 2 runs (84 to 87 atoms): 486 to 720 s each on 32 vCPUs (AMD EPYC, Intel Xeon).", "rev-vdW-DF2 relaxation in VASP, after a rough warm-up in PBEsol, 2 runs (84 to 87 atoms): 2,258 to 7,004 s each on 16 vCPUs (AMD EPYC).", "rev-vdW-DF2 force constants and dipole derivatives by finite differences in VASP, after a rough warm-up in PBEsol, 7 runs (84 to 87 atoms): 896 to 8,812 s each on 16 vCPUs (AMD EPYC, Intel Xeon).", "rev-vdW-DF2 forces in two fields along the normal in VASP, after a rough warm-up in PBEsol, 2 runs (84 to 87 atoms): 386 to 834 s each on 16 vCPUs (AMD EPYC).", "PBEsol relaxation in VASP, after a rough warm-up in PBEsol, 2 runs (84 to 87 atoms): 267 to 971 s each on 16 vCPUs (AMD EPYC).", "PBEsol force constants and dipole derivatives by finite differences in VASP, after a rough warm-up in PBEsol, 7 runs (84 to 87 atoms): 634 to 4,633 s each on 16 vCPUs (AMD EPYC, Intel Xeon).", "PBEsol Born charges by perturbation theory in VASP, after a rough warm-up in PBEsol, 2 runs (84 to 87 atoms): 1,909 to 2,509 s each on 16 vCPUs (AMD EPYC).", "PBEsol forces in two fields along the normal in VASP, after a rough warm-up in PBEsol, 2 runs (84 to 87 atoms): 307 to 500 s each on 16 vCPUs (AMD EPYC)."]}